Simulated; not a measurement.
{"material": "amorphous Zr₀.₆Pr₀.₄O₁.₈ on monolayer WSe₂", "family": "amorphous insulators on monolayer channels", "design": {"channel": "WSe2", "host": "Zr", "guest": "Pr", "share": 0.4, "nitrogen": 0}, "what": "band alignment of amorphous Zr₀.₆Pr₀.₄O₁.₈ and monolayer WSe₂, as the mean of 16 stacks", "method": "A stack is periodic, with one perfect trigonal prismatic sheet of 12 formula units between the two faces of a film of the insulator. The film was melted and quenched alone by the learned potential PET-MAD, with every mass set to 25 u, and four hydrogens on each face, which extra anions balance (two H₂O in an oxide). Restraints kept it within 21 Å, the anions apart, and each hydrogen on an anion near its face. That potential, with D3's dispersion, laid the sheet on the film and set the stack's height. Then r²SCAN+rVV10 relaxed its atoms for up to about eight steps at Γ, and r²SCAN at one other k-point lined up the sheet and the film's middle by the potentials at their atoms. The insulator's edges are medians over 6 cells of the glass alone, which PET-MAD quenched and r²SCAN relaxed. They are from PBE0 with 1/ε∞ of exact exchange, in one snapshot of PET-MAD's zero-point and 300 K vibrations. The sheet is cut from the 2H crystal, as r²SCAN+rVV10 relaxes that. Its edges are the free sheet's in HSE06, each moved as spin–orbit coupling moves r²SCAN's. The code is our DFT code, but for the crystal, the spin–orbit shifts and the glass's ε∞, which are VASP's. The optical permittivity is from r²SCAN in VASP.", "check_against_measurements": {"summary": "This method failed its check, against 20 barriers for holes by photoemission on MoS₂ and WS₂ of one or more layers. A change of insulator was 1.31 eV off (root mean square), where 0.5 was allowed and predicting no change gives 1.28. The values were 1.0 eV off, and the worst, one each of TiO₂ and ZnO, 2.5 eV. Three changes of channel on silica were 0.95 eV off, against 0.57. Six conduction edges by internal photoemission were from 0.4 eV too low to 1.4 eV too high. These figures are from before hydrogen was tethered to the anions in the melt. The channel's gap, which the barrier for electrons subtracts, is unchecked, as are the density, the permittivity and the bonds.", "properties": {}}, "known_limit": "Where our DFT code holds a lanthanide's 4f shell in the core, it uses pslibrary's PAW files with an added f projector. That projector was set by agreement with VASP, so a repeat in VASP isn't wholly independent.", "caveats": ["The barriers rest on the dipoles of the film's faces, which the potential and the assumed amount of hydrogen set, and the standard errors leave that out. The potential feels no long-range field, and nothing keeps a film unpolarised. So a stack's barriers are for the film's middle, between faces whose own can differ by 2 eV. An insulator that is grown on a sheet may meet it quite differently, and its screening of the sheet's gap isn't included.", "A stack has a gap if r²SCAN gives it over 0.3 eV at its one k-point. The others are averaged in, and the mean is unsound if they are the majority.", "The learned potential treated Pr as La. DFT has Pr with its 4f shell in the core, so the edges leave out any 4f levels.", "By our own rule, a cell is partly crystallised if its cations' strongest Bragg peak is over half a perfect crystal's. Glassy ones have 0.15 to 0.4 of it, and some lie between.", "The hybrid's gaps of these glasses can miss those of real films by about 2 eV either way. Silica's is 9.9 eV against a measured 8.9 (Afanas'ev and Stesmans, 2000).", "The quick quench leaves defects in some films, such as molecules of water, or silicon with under four anions."], "percent_of_stacks_with_a_gap": 100.0, "channel_gap_ev": 1.763, "values": {"electron_barrier_ev": 2.228, "hole_barrier_ev": 1.626, "insulator_gap_ev": 5.617, "density_g_cm3": 5.709, "optical_permittivity": 4.284}, "standard_errors_of_sampling": {"electron_barrier_ev": 0.095, "hole_barrier_ev": 0.075, "insulator_gap_ev": 0.051, "density_g_cm3": 0.037, "optical_permittivity": 0.043}, "standard_deviation_between_stacks_ev": 0.287, "with_the_glass_edges_from": {"r2scan": {"electron_barrier_ev": 1.625, "hole_barrier_ev": 0.759}, "hse06": {"electron_barrier_ev": 1.98, "hole_barrier_ev": 1.449}, "dielectric_dependent_pbe0_at_rest": {"electron_barrier_ev": 2.276, "hole_barrier_ev": 1.739}}, "partly_crystallised_but_counted_with_the_rest": {"stacks": "0 of 16", "cells_of_the_glass": "1 of 6"}, "estimate_for_four_sheets": {"how": "No such stack was calculated. Four free sheets' edges are placed by the potentials at their outermost sheet's atoms, in the monolayer's line-up. They are from a 6×6 k-mesh, which can widen the gap by about 0.1 eV.", "electron_barrier_ev": 2.344, "hole_barrier_ev": 1.683, "channel_gap_ev": 1.59}, "definitions": "The barrier for holes is the channel's valence edge less the insulator's, and that for electrons is the insulator's conduction edge less the channel's. By our own rule, the glass's valence edge passes over one filled level for every 20 anions, which in oxides usually puts it 0.2 to 0.7 eV under the highest, and with nitrogen can put it further. Its conduction edge passes over up to as many empty levels that are spread over fewer than ten atoms.", "run_times": ["r²SCAN and HSE06 on the channel in our DFT code, 2 runs (3 to 12 atoms): 24 to 45 s each on 16 vCPUs (AMD EPYC, Intel Xeon).", "melt, quench and vibrations of the glass with PET-MAD, 6 runs (98 atoms): 1,494 to 2,670 s each on 4 vCPUs (AMD EPYC).", "r²SCAN relaxation of the glass in our DFT code, 6 runs (98 atoms): 124 to 771 s each on 16 vCPUs (AMD EPYC, Intel Xeon).", "levels of the glass in our DFT code, once with HSE06 and twice with dielectric-dependent PBE0, 6 runs (98 atoms): 216 to 422 s each on 16 vCPUs (AMD EPYC, Intel Xeon).", "melt and quench of the film with PET-MAD, 16 runs (124 atoms): 1,286 to 2,872 s each on 4 vCPUs (AMD EPYC, Intel Xeon).", "relaxation of the sheet on the film with PET-MAD and D3, 16 runs (160 atoms): 384 to 839 s each on 4 vCPUs (AMD EPYC).", "r²SCAN+rVV10 relaxation of the stack in our DFT code, 16 runs (160 atoms): 88 to 340 s each on 16 vCPUs (AMD EPYC, Intel Xeon)."]}